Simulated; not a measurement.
{"formula": "ZnMoO4", "space_group": "C2/m", "property": "dielectric response", "method": {"name": "r²SCAN perturbation theory, at 0 K", "program": "dft", "known_error": "In our tests against measurements, in r²SCAN, electronic permittivities under 5, in transition metals' compounds, were typically 10% off (4 crystals), and static ones under 20 were 4% off (85, mostly measured at room temperature)."}, "notes": ["The indices and the reflectance, at normal incidence, hold well below the gap and above the vibrations, and the polarisability is by Clausius and Mossotti's relation. A single permittivity is a mean over directions, and the single index and the reflectance follow from the mean electronic permittivity. The principal indices are listed lowest first, and the birefringence is their spread.", "Tensors have x along a and y in the plane of a and b, and a Born tensor is that of the atom at its site's listed position, with a row for each direction of the field. An element's sites are numbered in the structure's order.", "The listed frequencies are harmonic, at Γ and transverse, with each degenerate set given once. Stability away from Γ wasn't calculated.", "The remaining notes are on the crystal's structure and ground state.", "In a wide-gap oxide of Ti, V, Nb, Ta, Mo or W, the gap in r²SCAN is typically 0 to 15% below the measured edge of absorption, by our tests."], "caution": "Some of these results are doubtful; see the notes after them.", "structure": {"cell": {"a": 10.301, "b": 9.296, "c": 7.025, "beta": 107.1}, "sites": [["Zn", "4g", 0, 0.1811, 0], ["Zn", "4i", 0.2025, 0, 0.3574], ["Mo", "4h", 0, 0.2496, 0.5], ["Mo", "4i", 0.2695, 0, 0.904], ["O", "4i", 0.141, 0, 0.0393], ["O", "4i", 0.1982, 0, 0.6435], ["O", "8j", 0.0414, 0.1526, 0.3026], ["O", "8j", 0.1347, 0.3444, 0.029], ["O", "8j", 0.1418, 0.3553, 0.6091]], "relaxed_in": "r²SCAN", "starting_structure": "a guess, made by putting other elements into another crystal's structure, and relaxing or resizing it with learned potentials"}, "values": {"static_permittivity": 9.66, "electronic_permittivity": 3.76, "ionic_permittivity": 5.9, "refractive_index": 1.94, "principal_refractive_indices": [1.91, 1.918, 1.988], "birefringence": 0.078, "reflectance_below_the_gap": 0.102, "electronic_polarisability_Å3_per_formula_unit": 9.19, "static_permittivity_tensor": [[9.99, 0, -0.39], [0, 9.82, 0], [-0.39, 0, 9.17]], "electronic_permittivity_tensor": [[3.83, 0, -0.14], [0, 3.65, 0], [-0.14, 0, 3.8]], "born_charges_e": [{"site": "Zn1", "mean": 2.97, "tensor": [[2.88, 0, -0.24], [0, 3.0, 0], [-0.03, 0, 3.02]]}, {"site": "Zn2", "mean": 2.97, "tensor": [[3.21, 0, -0.11], [0, 2.89, 0], [-0.22, 0, 2.82]]}, {"site": "Mo1", "mean": 4.08, "tensor": [[4.4, 0, -0.38], [0, 3.8, 0], [-0.07, 0, 4.03]]}, {"site": "Mo2", "mean": 4.06, "tensor": [[3.95, 0, 0.03], [0, 3.84, 0], [-0.2, 0, 4.38]]}, {"site": "O1", "mean": -2.3, "tensor": [[-3.11, 0, 1.05], [0, -1.55, 0], [1.15, 0, -2.23]]}, {"site": "O2", "mean": -1.73, "tensor": [[-0.93, 0, -0.3], [0, -0.95, 0], [-0.33, 0, -3.3]]}, {"site": "O3", "mean": -2.0, "tensor": [[-1.8, 0.78, 0.93], [0.68, -1.65, -0.68], [0.62, -0.67, -2.53]]}, {"site": "O4", "mean": -1.52, "tensor": [[-1.43, -1.14, -0.32], [-0.88, -2.27, -0.5], [-0.28, -0.46, -0.86]]}, {"site": "O5", "mean": -1.51, "tensor": [[-1.97, -0.97, -0.64], [-1.05, -1.59, -0.52], [-0.49, -0.35, -0.96]]}], "infrared_active_frequencies_cm-1": [70, 78, 114, 131, 150, 151, 152, 168, 194, 201, 204, 229, 252, 256, 273, 275, 291, 292, 303, 336, 338, 348, 367, 393, 405, 699, 790, 799, 865, 934, 936, 949, 966], "permittivity_that_each_adds": [0.06, 0.0, 0.05, 0.07, 0.04, 0.8, 0.97, 0.43, 0.84, 0.17, 0.07, 0.48, 0.11, 0.04, 0.06, 0.03, 0.0, 0.02, 0.03, 0.02, 0.13, 0.02, 0.05, 0.22, 0.24, 0.42, 0.07, 0.06, 0.11, 0.12, 0.01, 0.14, 0.03], "other_optical_frequencies_cm-1": [14, 59, 79, 80, 94, 104, 105, 127, 135, 153, 153, 165, 192, 213, 224, 231, 245, 264, 280, 296, 324, 327, 341, 353, 366, 372, 373, 419, 732, 742, 834, 858, 893, 896, 959, 977], "highest_polar_longitudinal_frequency_cm-1": 1012}, "measured": ["Measured on ZnMoO4 (P2/c): highest zone-centre phonon 878 cm⁻¹ (powder, FT-Raman).", "Measured on ZnMoO4 (P-1): static permittivity 8.67 (ceramic, microwave frequency)."], "ground_state": {"method": "r²SCAN", "program": "dft", "energy_above_hull_meV_per_atom": 14, "magnetic_order": "none"}, "notes_on_the_results": {"notes": ["Of the 5.90 that the ions add to the mean permittivity, 0.97 comes from the vibration at 152 cm⁻¹ (kinetic energy 60% Zn, 26% O and 14% Mo), 0.84 from that at 194 cm⁻¹ (53% Zn, 35% O and 12% Mo) and 0.80 from that at 151 cm⁻¹ (54% Zn, 36% O and 10% Mo). The polar vibrations' mean frequency, weighted by what each adds and taken over inverse squares, is 197 cm⁻¹. That leaves out those under 114 cm⁻¹, which together add only 0.06.", "The lowest optical vibration's kinetic energy is 73% O and 17% Zn, and the highest one's 97% O.", "The lowest frequency is too near zero to tell whether the crystal would distort, since for such a vibration a real one under 20 cm⁻¹ can't be told from an imaginary one.", "The structure's symmetry forbids piezoelectricity.", "The remaining notes are on the crystal's structure and ground state.", "The crystal lies 14 meV per atom above another structure of this formula, one from the Materials Project in space group P2/c.", "Another structure of this formula, a measured one (COD 1528282) in space group P-1, lies 13 meV per atom below the crystal."]}, "run_times": {"this_property": ["r²SCAN DFPT Γ-point phonons, permittivity and Born charges with their ground state (24 atoms, 36 k-points, further k-points of its own for the field's response): 1.8 min on 16 vCPUs (Intel Xeon)."]}}